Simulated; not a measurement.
{"formula": "La2MgCoO6", "space_group": "R-3", "property": "relaxed structure and formation energy", "method": {"name": "r²SCAN+U (U = 2.3 eV on Co)", "program": "dft", "known_error": "On oxides and halides with a U in our tests, it missed measured formation enthalpies by 0.03 eV per atom and volumes by 1% on average. Its competing phases and elements may have used one too. Put on one zero, their energies agreed within 0.13 meV per atom in nine of ten, but about one magnetic run in fifty ended in another state."}, "notes": ["A learned potential took the relaxation's first steps, and DFT finished it. No distortion of lower symmetry was looked for, except any that an order of spins or orbitals brings, so the crystal may be unstable against one.", "The hull is built from a list of measured and predicted phases of these elements, in the same method. Most of those were relaxed by a learned potential and then loosely by DFT, which in a few left the potential's cell as it was.", "The energies of the metals with a U, and of O₂, F₂ and Cl₂, each have a shift that is fitted to measured formation enthalpies.", "The formation energy is relative to double hcp La, hcp Mg, Co's fitted energy and O₂'s fitted energy.", "Our list of phases has no other structure of this formula, so none was compared.", "The relaxed crystal is itself among the listed phases, one from the Materials Project.", "Its gap is called direct or indirect in the zone of the magnetic cell, which is twice as large as the crystal's primitive cell and folds its bands.", "In our tests on oxides, the gap in r²SCAN with a U missed measured ones by 0.5 eV on average, and was about as often too wide as too narrow.", "r²SCAN+U can choose the wrong magnetic order, or give one to a crystal that really has none."], "caution": "Some of these results are doubtful; see the notes after them.", "values": {"formation_energy_eV_per_atom": -2.879, "energy_above_hull_meV_per_atom": 0, "band_gap_eV": 1.87, "gap_is_direct": true, "least_direct_gap_eV": 1.87, "density_g_per_cm3": 6.62, "volume_Å3_per_atom": 11.47, "magnetic_order": "antiferromagnetic", "kind_of_order_is_decided_in_this_method": true, "net_moment_μB_per_formula_unit": 0.0, "dimensions_of_bonding": 3, "is_polar": false, "nearest_neighbours_Å": {"Co–O": 1.87, "Mg–O": 2.03, "La–O": 2.45}, "neighbours": {"La": "12 O at 2.45 to 3.04 Å [distorted LaO₁₂ cuboctahedron]", "Mg": "6 O at 2.03 Å [MgO₆ octahedron]", "Co": "6 O at 1.87 Å [CoO₆ octahedron]", "O": "1 Co at 1.87 Å, 1 Mg at 2.03 Å and 4 La at 2.45 to 3.04 Å"}, "shortest_distances_of_other_pairs_Å": {"La–Co": 3.29, "La–Mg": 3.31, "La–La": 3.85, "Mg–Co": 3.86}, "lowest_mixture_of_other_formulas": [{"formula": "LaCoO3", "space_group": "R-3c", "share_of_atoms": 0.5, "formation_energy_eV_per_atom": -2.546, "structure_is_from": "the Materials Project"}, {"formula": "La2O2(O2)", "space_group": "C2/m", "share_of_atoms": 0.3, "formation_energy_eV_per_atom": -3.24, "structure_is_by_analogy": true}, {"formula": "MgO", "space_group": "Fm-3m", "share_of_atoms": 0.2, "formation_energy_eV_per_atom": -3.047, "structure_is_from": "the Materials Project"}], "energy_above_that_mixture_meV_per_atom": -25}, "structure": {"cell": {"a": 5.487, "c": 13.194}, "sites": [["La", "6c", 0, 0, 0.2507], ["Mg", "3a", 0, 0, 0], ["Co", "3b", 0, 0, 0.5], ["O", "18f", 0.015, 0.4545, 0.2476]], "relaxed_in": "r²SCAN+U (U = 2.3 eV on Co)", "before_relaxation": {"source": "a calculated one from the Materials Project", "space_group": "R-3", "cell": {"a": 5.613, "c": 13.418}, "sites": [["La", "6c", 0, 0, 0.2507], ["Mg", "3a", 0, 0, 0], ["Co", "3b", 0, 0, 0.5], ["O", "18f", 0.0104, 0.431, 0.2489]]}}, "notes_on_the_results": {"notes": ["The lowest orders that were compared lie within 1 meV per magnetic atom of each other, so in this method the crystal would order only below about 10 K, if at all, unless other pairs of spins couple more strongly.", "Occupations of the d shells' natural orbitals, out of 1 for each spin, with U = 2.3 eV on Co: Co, majority 1.00 × 3, 0.53 × 2 and minority 0.99 × 2, 0.41 × 2, 0.19.", "The electrons with a U may settle in several states, and this is the lowest that a search found in this cell."]}, "run_times": {"relaxation_and_ground_state": ["r²SCAN+U single point, 19 runs: from 6 s (10 atoms, 4×4×4 k-mesh, light settings) to 19 s (10 atoms, 98 k-points, spin-polarised) on 4 vCPUs, summing to 3.9 min.", "r²SCAN+U single point, 6 runs (spin-polarised): from 6 s (20 atoms, 81 k-points, light settings) to 12 s (20 atoms, 200 k-points) on 16 vCPUs (AMD EPYC), summing to 60 s.", "r²SCAN+U search for the lowest filling of the orbitals, 2 runs (spin-polarised, light settings): 9 s (20 atoms, 16 k-points) and 75 s (10 atoms, 3×3×3 k-mesh) on 4 vCPUs (Intel Xeon).", "r²SCAN+U relaxation, 3 runs (spin-polarised, 6 steps): from 7 s (10 atoms, 98 k-points) to 17 s (20 atoms, 81 k-points) on 16 vCPUs (AMD EPYC), summing to 32 s.", "r²SCAN+U single point with band energies, 2 runs (20 atoms, 200 k-points, spin-polarised): 12 s (bands at 3 k-points) and 13 s (bands at 46 k-points) on 16 vCPUs (AMD EPYC).", "Together these used 53 vCPU-minutes."]}}